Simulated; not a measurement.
{"formula": "CuN3", "space_group": "I4_1/amd", "property": "an insulator's quasiparticle gap, as photoemission measures it", "method": {"name": "G₀W₀, starting from the crystal as relaxed in r²SCAN", "program": "dft", "settings": {"start": "PBE"}, "as_run": ["G₀W₀ from PBE, by the DFT code, on the structure that r²SCAN relaxed in the DFT code, with the screening's full dependence on frequency and without spin–orbit coupling or phonons."], "by_quantity": ["band gap, least direct gap: G₀W₀ from PBE"], "in_general": "One step of many-body perturbation theory corrects a starting functional's band edges for screened exchange and correlation. Excitons, phonons and spin–orbit coupling, which usually lower absorption edges, are left out. Started from r²SCAN it averaged 0.1 eV above 24 simple solids' measured gaps, and started from HSE06 0.3, scattering by 0.2. Those tests extrapolated the basis, where this calculation takes the DFT code's correction for it, and their errors needn't hold where compact d or f levels form a band edge. The DFT code calculates the quasiparticle levels. Our own scripts extrapolate them in k-points, apply the DFT code's correction for the incomplete basis, interpolate the corrections onto the crystal's denser bands, and for heavy atoms may estimate spin–orbit coupling from its effect in r²SCAN.", "caveats": ["One step of GW depends on its start. From PBE it usually leaves gaps too narrow, most with shallow filled d levels, or where it more than doubles PBE's gap."]}, "notes": ["G₀W₀ from PBE, by the DFT code, on the structure that r²SCAN relaxed in the DFT code, with the screening's full dependence on frequency and without spin–orbit coupling or phonons."], "caution": "Some of these results are doubtful; see the notes after them.", "values": {"band_gap_by_G₀W₀_from_PBE_in_eV": 2.78, "least_direct_gap_by_G₀W₀_from_PBE_in_eV": 2.78, "excess_of_the_least_direct_gap_over_the_band_gap_by_G₀W₀_from_PBE_in_eV": 0}, "structure": {"origin_choice": 2, "cell": {"a": 8.354, "c": 5.779}, "sites": [["Cu", "8c", 0, 0, 0], ["N", "8d", 0, 0, 0.5], ["N", "16h", 0, 0.0562, 0.6863]], "relaxed_in": "r²SCAN", "starting_structure": "a measured one from the Crystallography Open Database"}, "notes_on_the_results": {"notes": ["Band gap by G₀W₀: 2.78 eV, direct, at Γ.", "In PBE, G₀W₀'s two edge states lie 1.21 eV apart. With bare exact exchange in place of PBE's exchange and correlation they would lie 10.4 eV apart, so screening takes back 7.6 eV. The quasiparticles' weights Z are 0.68 at the top and 0.76 at the bottom.", "Convergence: 81 k-points, with the screening and the empty bands cut off at 100 eV, give an unconverged 2.33 eV between the final edge states. Extrapolating the mesh, from 45 and 81 points, changes that by 0.00 eV. The DFT code's own correction for the incomplete basis, taken from two further runs on that finer mesh, one without it and one with it and with the program's own choice of bands and screening cutoff, changes those states' separation by +0.45 eV. The numerical error is about ±0.25 eV, mostly from the basis. That error's share from the basis isn't measured for this crystal, but is taken as 40% of the correction, and at least 0.25 eV.", "The compact d levels of Cu converge very slowly with the basis in GW, so where they form a band edge, the gap rests on the DFT code's correction for that basis, and may be off by a few tenths of an eV. Spin–orbit coupling changes r²SCAN's gap by under 0.02 eV."], "on_the_method": {"caveats": ["The compact d levels of Cu converge very slowly with the basis in GW, so where they form a band edge, the gap rests on the DFT code's correction for that basis, and may be off by a few tenths of an eV.", "The numerical error is about ±0.25 eV, mostly from the basis. That error's share from the basis isn't measured for this crystal, but is taken as 40% of the correction, and at least 0.25 eV."], "uncertainty_of_the_calculation": {"band gap": "0.25 eV"}}}, "run_times": {"this_calculation": ["G₀W₀@PBE quasiparticle energies with their ground state, 2 runs (16 atoms, 526 bands, 100 eV screening cutoff): 3.0 min (45 k-points) and 7.0 min (81 k-points) on 16 vCPUs.", "G₀W₀@PBE quasiparticle energies without the basis correction, with their ground state (16 atoms, 81 k-points, 526 bands, 100 eV screening cutoff): 97 s on 16 vCPUs (Intel Xeon).", "G₀W₀@PBE quasiparticle energies with the basis correction, with their ground state (16 atoms, 81 k-points, 345 bands, 100 eV screening cutoff): 2.4 min on 16 vCPUs (Intel Xeon).", "r²SCAN single point with band energies (16 atoms, 45 k-points, bands at 20 k-points): 8 s on 4 vCPUs (Intel Xeon).", "r²SCAN+SOC single point with band energies (16 atoms, 45 k-points, with a search for the band edges over many further k-points): 13 s on 16 vCPUs (Intel Xeon).", "Together these used 3.8 vCPU-hours."]}}